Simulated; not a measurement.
{"formula": "Bi2ScAlO6", "space_group": "P2_1/c", "property": "elastic stiffness", "method": {"name": "r²SCAN, from the stresses under strains of about 1% with the atoms relaxed, at 0 K", "program": "dft", "known_error": "In our tests of r²SCAN on semiconductors and insulators without moments, the bulk modulus was typically 6% from the measured one (167 crystals), and the shear modulus 4%, mostly too high (57)."}, "notes": ["The constants are the independent ones, in Voigt's notation, with x along a and y in the plane of a and b.", "The first three moduli are a polycrystal's, as Hill's means of Reuss's and Voigt's bounds, and they give the sound speeds and the Debye temperature. The hydrostatic bulk modulus is a single crystal's, in the limit of zero pressure. The minimum conductivity is Cahill's estimate of what vibrations alone would carry in the same solid fully disordered, at high temperature, and isn't the crystal's.", "An elastically stable crystal can still have unstable vibrations.", "The values leave out spin–orbit coupling.", "The remaining notes are on the crystal's structure and ground state.", "With spin–orbit coupling a gap in r²SCAN is usually too narrow, so it needn't be nearer the real one than the gap without."], "values": {"bulk_modulus_GPa": 181, "shear_modulus_GPa": 78.2, "young_modulus_GPa": 205, "poisson_ratio": 0.31, "elastically_stable": true, "elastic_constants_GPa": {"C11": 273, "C12": 157, "C13": 134, "C22": 246, "C23": 120, "C33": 292, "C44": 100, "C55": 88.8, "C66": 80.1, "C15": -6.6, "C25": -4.3, "C35": 10.9, "C46": -4.0}, "density_g_per_cm3": 8.16, "hydrostatic_bulk_modulus_GPa": 181, "bulk_modulus_bounds_GPa": [181, 182], "shear_modulus_bounds_GPa": [75.9, 80.5], "universal_anisotropy_index": 0.31, "bulk_over_shear_modulus": 2.32, "young_moduli_along_x_y_z_GPa": [158, 147, 213], "linear_compressibilities_along_x_y_z_per_TPa": [1.49, 2.22, 1.83], "longitudinal_sound_speed_km_per_s": 5.92, "transverse_sound_speed_km_per_s": 3.1, "mean_sound_speed_km_per_s": 3.46, "debye_temperature_K": 451, "minimum_lattice_thermal_conductivity_W_per_m_K": 1.3}, "structure": {"cell": {"a": 5.446, "b": 5.612, "c": 9.506, "beta": 124.83}, "sites": [["Bi", "4e", 0.2433, 0.0428, 0.7508], ["Sc", "2a", 0, 0, 0], ["Al", "2d", 0.5, 0, 0.5], ["O", "4e", 0.1676, 0.1923, 0.4555], ["O", "4e", 0.2693, 0.7126, 0.456], ["O", "4e", 0.3513, 0.0238, 0.2615]], "relaxed_in": "r²SCAN", "starting_structure": "a calculated one from the Alexandria database"}, "ground_state": {"method": "r²SCAN", "program": "dft", "energy_above_hull_meV_per_atom": 65, "magnetic_order": "none"}, "notes_on_the_results": {"notes": ["The remaining notes are on the crystal's structure and ground state.", "Without spin–orbit coupling, a wide gap in r²SCAN of an oxide of Bi is typically within about 10% of the measured edge of absorption."]}, "run_times": {"this_property": ["r²SCAN relaxation in a fixed cell for the elastic constants, 9 runs (20 atoms, 72 k-points): from 6 s (1 step) to 25 s (6 steps) on 16 vCPUs (AMD EPYC), summing to 2.3 min."]}}